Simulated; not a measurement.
{"formula": "Sr2BN2Cl", "space_group": "Pnma", "property": "band gap", "method": {"name": "HSE06, without phonons or spin–orbit coupling, but for the values that name the coupling", "program": "dft", "known_error": "In our tests on 150 semiconductors to which it gave 1 to 4 eV, HSE06 missed the measured gap by 0.3 eV on average, and was up to about 1 eV too narrow in ionic ones."}, "notes": ["Coordinates of k are in the reciprocal axes of the conventional cell."], "structure": {"cell": {"a": 12.43, "b": 4.177, "c": 9.222}, "sites": [["Sr", "4c", 0.0876, 0.25, 0.1171], ["Sr", "4c", 0.1703, 0.25, 0.5596], ["B", "4c", 0.3338, 0.25, 0.3285], ["N", "4c", 0.2856, 0.25, 0.199], ["N", "4c", 0.3773, 0.25, 0.4624], ["Cl", "4c", 0.4376, 0.25, 0.8549]], "relaxed_in": "r²SCAN", "starting_structure": "a measured one from the Crystallography Open Database"}, "values": {"band_gap_eV": 3.89, "gap_type": "indirect", "valence_top_at": "zone-boundary point k = (0, 0.5, 0.5)", "conduction_bottom_at": "Γ", "least_direct_gap_eV": 4.05, "least_direct_gap_at": "Γ", "band_gap_with_spin_orbit_eV": 3.89}, "ground_state": {"method": "r²SCAN", "program": "dft", "energy_above_hull_meV_per_atom": 0, "band_gap_eV": 3.22, "magnetic_order": "none"}, "notes_on_the_results": {"notes": ["Spin–orbit coupling doesn't change the gap in r²SCAN on this structure, and so is taken not to change HSE06's."]}, "run_times": {"this_property": ["HSE06 single point with band energies (24 atoms, 12 k-points, bands at 5 k-points): 35 s on 16 vCPUs (Intel Xeon).", "r²SCAN+SOC single point with band energies (24 atoms, 20 k-points, with a search for the band edges over many further k-points): 32 s on 16 vCPUs (AMD EPYC).", "Together these used 18 vCPU-minutes.", "Of these, the runs added for a study of the band edges with spin–orbit coupling (methods run: r²SCAN+SOC) used 8.5 vCPU-minutes.", "A calculation may also rest on runs that weren't added for it."]}}